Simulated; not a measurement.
{"formula": "RbCdBr3", "space_group": "Pnma", "property": "surface energy and band edges", "of": {"face": "(1 0 0)", "termination": "Br, with Rb at 0.94 Å beneath it as cut"}, "method": {"name": "r²SCAN+rVV10 on a slab, with HSE06 for the band edges that are marked so", "program": "dft", "known_error": "In our tests on ten faces, ionisation energies were on average 0.4 eV off in HSE06 and 0.8 in r²SCAN, and up to 1.1 and 1.7 too low (MgO), and seven faces' affinities 0.3 and 0.4 eV off on average, and up to 0.9 and 1.2; the surface energy is untested."}, "notes": ["The band edges are the crystal's own, and leave out the face's states in the gap.", "The cut isn't flat, but goes round some atoms.", "The cut breaks 12.2 Rb–Br (3.45 to 3.92 Å) and 3.1 Cd–Br (2.80 Å) bonds per nm², for the two new faces together.", "The slab is bare and stoichiometric. A learned potential (PET-OMat) chose its cut and starting positions, from which r²SCAN+rVV10 relaxed it, with its middle held. A reconstruction may have been missed.", "The remaining notes are on the crystal's structure and ground state.", "The gap of a halide in r²SCAN+rVV10 is typically 25 to 35% too narrow, by our tests."], "caution": "The crystal's structure or ground state is in some doubt; see the notes after the results.", "structure": {"cell": {"a": 9.397, "b": 4.197, "c": 15.585}, "sites": [["Rb", "4c", 0.0719, 0.25, 0.1733], ["Cd", "4c", 0.3358, 0.25, 0.9433], ["Br", "4c", 0.2133, 0.25, 0.7893], ["Br", "4c", 0.3324, 0.25, 0.5047], ["Br", "4c", 0.4722, 0.25, 0.1031]], "relaxed_in": "r²SCAN+rVV10", "starting_structure": "a calculated one from the Materials Project", "slab": {"atoms": 60, "thickness_A": 28.2, "surface_cell": {"a": 4.2, "b": 15.59, "gamma": 90.0}}}, "values": {"surface_energy_J_per_m2": 0.32, "ionisation_energy_eV": 6.92, "electron_affinity_eV": 3.45, "ionisation_energy_hse06_eV": 7.36, "electron_affinity_hse06_eV": 3.27, "gap_at_face_eV": 2.8, "filled_surface_states_above_valence_top_eV": 0.67, "tensile_surface_stress_averaged_over_directions_N_per_m": 0.2, "outer_atoms_move_out_from_slab_middle_A": {"Br": -0.05}}, "ground_state": {"method": "r²SCAN+rVV10", "program": "dft", "energy_above_hull_meV_per_atom": 0, "magnetic_order": "none"}, "notes_on_the_results": {"notes": ["The remaining notes are on the crystal's structure and ground state.", "Learned potentials relaxed some other structures of this formula and put them higher, and DFT didn't calculate them, so one may still be lower."]}, "run_times": {"this_property": ["The learned potential PET-OMat, first guess at the structure, which DFT may not use (20 atoms): 14 s on 4 vCPUs (AMD EPYC).", "The learned potential PET-OMat, screening and relaxations of candidate slabs, 3 runs (at most 128 atoms): from 35 s (1 face) to 12 min (13 faces) on 16 vCPUs (AMD EPYC), summing to 14 min.", "r²SCAN+rVV10 relaxation in a fixed cell (60 atoms, 2 k-points, cell with vacuum, 5 steps): 5 s on one H100 GPU.", "r²SCAN+rVV10 relaxation in a fixed cell, 7 runs (cell with vacuum): from 12 s (20 atoms, 8 k-points, 5 steps) to 68 s (40 atoms, 8 k-points, 13 steps) on 16 vCPUs, summing to 6.1 min.", "r²SCAN+rVV10 relaxation in a fixed cell (20 atoms, 8 k-points, cell with vacuum, 9 steps): 1.9 min on 4 vCPUs (Intel Xeon Platinum 8259CL).", "r²SCAN+rVV10 single point, 9 runs (cell with vacuum): from 12 s (40 atoms, 3 k-points) to 98 s (100 atoms, 6 k-points) on 16 vCPUs, summing to 5.6 min.", "r²SCAN+rVV10 single point, 7 runs (20 atoms): from 15 s (6 k-points, cell with vacuum) to 36 s (15 k-points, cell with vacuum) on 4 vCPUs, summing to 3.2 min.", "r²SCAN+rVV10 single point with band energies, 4 runs (cell with vacuum): from 49 s (40 atoms, 15 k-points, bands at 21 k-points) to 3.1 min (100 atoms, 6 k-points, bands at 12 k-points) on 16 vCPUs (Intel Xeon), summing to 6.3 min.", "r²SCAN+rVV10 single point with band energies, 2 runs (20 atoms, bands at 1 k-point): 9 s (10 k-points) and 10 s (18 k-points) on 4 vCPUs (Intel Xeon).", "HSE06 single point with band energies (20 atoms, 10 k-points, bands at 3 k-points): 30 s on 16 vCPUs (Intel Xeon).", "HSE06 single point, 4 runs (cell with vacuum): from 31 s (20 atoms, 6 k-points) to 3.0 min (60 atoms, 2 k-points) on 16 vCPUs (Intel Xeon), summing to 6.0 min.", "Together these used 11 vCPU-hours and 5 s of an H100.", "These runs were for 5 cuts of its faces together."]}}